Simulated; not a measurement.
{"formula": "La3RhPt8", "space_group": "R-3m", "property": "relaxed structure and formation energy", "method": {"name": "r²SCAN", "program": "our DFT code", "known_error": "On alloys and other crystals with few anions or none in our tests, it missed measured formation enthalpies by 0.05 eV per atom and volumes by 1.5% on average. Its competing phases and elements may have used any of our builds. Put on one zero, their energies agreed within 0.13 meV per atom in nine of ten, but about one magnetic run in fifty ended in another state."}, "notes": ["A learned potential took the relaxation's first steps, and DFT finished it. No distortion of lower symmetry was looked for, except any that an order of spins or orbitals brings, so the crystal may be unstable against one.", "The values with spin–orbit coupling rest on a further run, with no atom moved. All the others leave it out. In our tests on six compounds, our DFT code and VASP differed by 0.01 eV per atom on average in the coupling's effect on the formation energy.", "The hull is built from a list of measured and predicted phases of these elements, in the same method. Most of those were relaxed by a learned potential and then loosely by DFT, which in a few left the potential's cell as it was.", "In our tests the cohesive energies of 22 transition metals missed by 0.4 eV per atom on average, and a compound carries its elements' errors in proportion.", "The states at the Fermi level are averaged over about 0.1 eV.", "A label such as La1 counts that element's sites, in the structure's order.", "The formation energy is relative to double hcp La, fcc Rh and fcc Pt.", "Our list of phases has no other structure of this formula, so none was compared."], "structure": {"cell": {"a": 5.44, "c": 26.912}, "sites": [["La", "3a", 0, 0, 0], ["La", "6c", 0, 0, 0.1407], ["Rh", "3b", 0, 0, 0.5], ["Pt", "6c", 0, 0, 0.3325], ["Pt", "18h", 0.1659, 0.8341, 0.249]], "relaxed_in": "r²SCAN", "before_relaxation": {"source": "a calculated one from the Open Quantum Materials Database", "space_group": "R-3m", "cell": {"a": 5.434, "c": 26.905}, "sites": [["La", "3a", 0, 0, 0], ["La", "6c", 0, 0, 0.1407], ["Rh", "3b", 0, 0, 0.5], ["Pt", "6c", 0, 0, 0.3326], ["Pt", "18h", 0.1658, 0.8342, 0.2488]]}}, "values": {"formation_energy_eV_per_atom": -0.978, "energy_above_hull_meV_per_atom": 11, "cohesive_energy_eV_per_atom": 6.2, "band_gap_eV": 0.0, "states_at_fermi_level_per_eV_per_atom": 0.74, "unenhanced_sommerfeld_coefficient_mJ_per_K2_per_mol_of_atoms": 1.74, "density_g_per_cm3": 15.03, "volume_Å3_per_atom": 19.16, "magnetic_order": "none", "formation_energy_with_spin_orbit_eV_per_atom": -0.953, "band_gap_with_spin_orbit_eV": 0.0, "states_at_fermi_level_with_spin_orbit_per_eV_per_atom": 0.76, "dimensions_of_bonding": 3, "is_polar": false, "nearest_neighbours_Å": {"Pt–Pt": 2.71, "Rh–Pt": 2.72, "La–Pt": 3.11}, "neighbours": {"La1": "18 Pt (6 at 3.14 and 12 at 3.54 Å) and 2 La at 3.79 Å", "La2": "9 Pt (6 at 3.11 and 3 at 3.31 Å), 3 Rh at 3.22 Å and 4 La (3 at 3.44 and 1 at 3.79 Å)", "Rh": "6 Pt at 2.72 Å and 6 La at 3.22 Å [icosahedron]", "Pt1": "9 Pt (3 at 2.74, 3 at 2.78 and 3 at 3.14 Å) and 3 La at 3.14 Å", "Pt2": "6 Pt at 2.71 to 2.78 Å, 1 Rh at 2.72 Å and 5 La (2 at 3.11, 1 at 3.31 and 2 at 3.54 Å) [icosahedron]"}, "lowest_mixture_of_other_formulas": [{"formula": "La7Pt16", "space_group": "I-42m", "share_of_atoms": 0.575, "formation_energy_eV_per_atom": -1.148, "structure_is_by_analogy": true}, {"formula": "LaRhPt4", "space_group": "Cmmm", "share_of_atoms": 0.35, "formation_energy_eV_per_atom": -0.764, "structure_is_by_analogy": true}, {"formula": "La2Rh3Pt4", "space_group": "P1", "share_of_atoms": 0.075, "formation_energy_eV_per_atom": -0.808, "structure_is_from": "our own calculations"}], "energy_above_that_mixture_meV_per_atom": 11}, "notes_on_the_results": {"notes": ["The relaxed crystal is itself among the listed phases, one from OQMD.", "No lower state came from starting with parallel or opposed spins."]}, "run_times": {"relaxation_and_ground_state": ["The learned potential PET-MAD, first guess at the structure, which DFT may not use (12 atoms): 10 s on 4 vCPUs (AMD EPYC).", "Our DFT code, r²SCAN single point, 7 runs (12 atoms): from 9 s (49 k-points, spin-polarised) to 26 s (196 k-points, spin-polarised, light settings) on 4 vCPUs (AMD EPYC), summing to 2.0 min.", "Our DFT code, r²SCAN single point, 3 runs (24 atoms, spin-polarised, light settings): from 19 s (98 k-points) to 37 s (100 k-points) on 16 vCPUs (AMD EPYC), summing to 84 s.", "Our DFT code, r²SCAN relaxation, 2 runs (12 atoms): 12 s (196 k-points, 5 steps) and 21 s (500 k-points, 4 steps) on 16 vCPUs (AMD EPYC).", "Our DFT code, r²SCAN single point with band energies (12 atoms, 196 k-points, bands at 98 k-points): 20 s on 16 vCPUs (Intel Xeon).", "Our DFT code, r²SCAN single point with density of states (12 atoms, 108 k-points, 864-point k-mesh for the density of states): 10 s on 16 vCPUs (AMD EPYC).", "Our DFT code, r²SCAN+SOC single point with density of states (12 atoms, 108 k-points, 864-point k-mesh for the density of states): 29 s on 16 vCPUs (AMD EPYC).", "Together these used 56 vCPU-minutes."]}}